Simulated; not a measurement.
{"formula": "Cr3SeI4Cl3", "space_group": "P3m1", "property": "refractive index and optical absorption", "method": {"name": "r²SCAN+U+rVV10 by independent particles, moved to HSE06's gap, without excitons, local fields, phonons or spin–orbit coupling", "program": "dft", "known_error": "We have no test on magnets, and in our tests on 54 other crystals with direct gaps over 1.2 eV, it missed the refractive index measured below the gap by 3% on average."}, "notes": ["In a magnet one shift for all transitions is crude, and those within an ion's own shell, which colour many such crystals, are missing. Local fields would lower the index and the absorption most for light polarised perpendicular to its layers. In our tests on four layered semiconductors, that index less the one within the layers was 0.2 to 0.6 too high, so a large birefringence may be half the real one, and a small one many times too small or of the wrong sign. If p, d or f levels of I form a band edge, spin–orbit coupling mixes them, which can brighten a weak or forbidden transition, though not one that parity forbids.", "The onsets share the error of HSE06's gap. In our tests on 44 magnetic insulators of 3d metals, HSE06 missed the measured gap, mostly an edge of absorption, by 0.7 eV on average, and was usually too wide.", "Coordinates of k are in the reciprocal axes of the conventional cell.", "The remaining notes are on the crystal's structure and ground state.", "In our tests on five chlorides and bromides, the gap in r²SCAN with a U was up to 1.5 eV too narrow.", "With spin–orbit coupling a gap in r²SCAN+U+rVV10 is usually too narrow, so it needn't be nearer the real one than the gap without.", "r²SCAN+U+rVV10 can choose the wrong magnetic order, or give one to a crystal that really has none."], "caution": "Some of these results are doubtful; see the notes after them.", "structure": {"cell": {"a": 7.551, "c": 6.35}, "sites": [["Cr", "3d", 0.1547, 0.8453, 0], ["Se", "1a", 0, 0, 0.2299], ["I", "1b", "1/3", "2/3", 0.7484], ["I", "3d", 0.5012, 0.4988, 0.2384], ["Cl", "3d", 0.8506, 0.1494, 0.7917]], "relaxed_in": "r²SCAN+U+rVV10 (U = 1 eV on Cr)", "starting_structure": "a calculated one, made by putting other elements into a structure from the Materials Project or the Crystallography Open Database and relaxing it with the learned potential PET-OMat"}, "values": {"refractive_index_at_long_wavelengths": 2.43, "electronic_permittivity": 5.9, "refractive_index_at_589_nm": 2.9, "refractive_index_at_589_nm_by_polarisation": {"across c": 3.02, "along c": 2.63}, "birefringence_at_long_wavelengths": 0.209, "birefringence_at_589_nm": 0.387, "abbe_number": null, "onset_of_direct_absorption_at_1_per_μm_eV": 1.96, "onset_above_band_gap_eV": 0.29, "onset_of_direct_absorption_at_10_per_μm_eV": 2.34, "direct_absorption_at_589_nm_per_μm": 4.1, "efficiency_of_an_ideal_solar_cell_0.5_μm_thick_by_direct_absorption_percent": 19.1}, "ground_state": {"method": "r²SCAN+U+rVV10", "program": "dft", "energy_above_hull_meV_per_atom": 41, "magnetic_order": "ferromagnetic"}, "notes_on_the_results": {"notes": ["Every transition is moved up by 0.69 eV, which makes the least direct gap 1.95 eV, as in HSE06. The band gap in HSE06 is 1.67 eV, and without phonons nothing is absorbed between the two.", "The transition across r²SCAN+U+rVV10's least direct gap, at a point near k = (0.46, 0, 0.27), is weak: its Kane energy 2|p|²/m is 0.13 eV, as a mean over polarisations (0.20 across c and 0.00 along c). The first transition at that point whose mean Kane energy is 1 eV or more lies 1.65 eV higher.", "The polarisations' onsets lie close together: their spread, from where one reaches 1 per μm to where all do, is 0.03 eV.", "Up to 9 eV, the mean ε₂, smoothed by 0.1 eV, has peaks of 4.6 at 2.6 eV, 4.6 at 3.5 eV, 5.1 at 4.4 eV and 4.8 at 5.3 eV.", "Light of 589 nm lies above the direct gap, so the index there is the real part of a complex one, which we haven't tested and which can change fast with the wavelength. The mean index rises by 0.0930 from 656 to 486 nm, for an Abbe number of 20.4, which doesn't count, since the crystal absorbs at or near those wavelengths.", "Sunlight (AM1.5G) offers 23.5 mA/cm² above the band gap of 1.67 eV, of which a film 500 nm thick on a mirror, with no reflection at its front, absorbs 15.3 by direct transitions. With only the radiative loss of a perfect absorber with that gap, a film's efficiency would be 19.1%.", "Spin–orbit coupling, which is left out, narrows the band gap by an estimated 0.16 eV, and may move the onsets by as much. The absorption at 589 nm could then be much stronger."]}, "run_times": {"this_property": ["HSE06 single point with band energies (11 atoms, 36 k-points, bands at 4 k-points, spin-polarised): 51 s on 16 vCPUs (AMD EPYC).", "r²SCAN+U+rVV10 single point with independent-particle optics (11 atoms, 150 k-points, 149 bands, k·p interpolation between the k-points, spin-polarised): 32 s on 16 vCPUs (AMD EPYC).", "r²SCAN+U+rVV10 single point with independent-particle optics (11 atoms, 150 k-points, 1 k-point for the optics, 33 empty bands, spin-polarised): 51 s on 16 vCPUs (Intel Xeon).", "Together these used 36 vCPU-minutes."]}}